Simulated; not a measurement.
{"formula": "Ni4FeS4", "space_group": "I-42m", "property": "plasma frequency and Fermi velocity", "method": {"name": "r²SCAN", "program": "The DFT code and BoltzTraP2 26.3.1", "known_error": "In our tests on 28 metals, its plasma frequencies missed the measured ones by 13% in the median and were mostly too high, most of all in the magnets Fe and FeSn, at 1.7 and 2.6 times the measured."}, "notes": ["BoltzTraP2 interpolated the bands from 905 irreducible k-points. The sums over the Fermi surface are at 300 K, without spin–orbit coupling. The plasma frequency is Drude's, unscreened. All electrons are taken to have one mean free path λ, which isn't calculated. Correlations that make electrons heavier are left out.", "These are the figures of the magnetic order that is given, and can change much with that order.", "The remaining notes are on the crystal's structure and ground state.", "r²SCAN can give a metal moments that are too large, or that the real one lacks, and can choose the wrong order."], "values": {"plasma_frequency_eV": 2.91, "rms_fermi_velocity_1e5_m_per_s": 2.85, "resistivity_times_mean_free_path_1e-16_ohm_m2": 17.9, "lowest_plasma_frequency_eV": 2.8, "highest_plasma_frequency_eV": 2.96, "resistivity_times_mean_free_path_along_best_axis_1e-16_ohm_m2": 16.6, "resistivity_times_mean_free_path_along_worst_axis_1e-16_ohm_m2": 21.2, "spin_polarisation_of_current_percent": 94}, "structure": {"cell": {"a": 5.131, "c": 10.215}, "sites": [["Ni", "4c", 0, 0.5, 0], ["Ni", "4e", 0, 0, 0.2513], ["Fe", "2a", 0, 0, 0], ["S", "8i", 0.2495, 0.2495, 0.3738]], "relaxed_in": "r²SCAN", "starting_structure": "a calculated one from the Open Quantum Materials Database"}, "ground_state": {"method": "r²SCAN", "program": "dft", "energy_above_hull_meV_per_atom": 56, "magnetic_order": "ferrimagnetic"}, "notes_on_the_results": {"notes": ["The plasma frequency is 2.96 eV in the ab plane and 2.80 along c, with a root mean square of 2.91.", "The resistivity times λ is 16.6 × 10⁻¹⁶ Ω m² in the ab plane and 21.2 along c, with a harmonic mean of 17.9.", "The mean plasma frequency is 2.86 eV for the majority spin and 0.50 eV for the minority spin, which add in squares. In these sums the two spins have 0.50 and 0.10 states per eV and atom, with root-mean-square velocities of 3.07 and 1.20 × 10⁵ m/s. With one relaxation time, the current's spin polarisation is 94%, in favour of the majority spin."]}, "run_times": {"this_property": ["r²SCAN single point with band energies, 8 runs (9 atoms, 800 k-points, spin-polarised): from 22 s (bands at 66 k-points) to 50 s (bands at 452 k-points) on 16 vCPUs (AMD EPYC), summing to 5.2 min.", "BoltzTraP2, band interpolation and Boltzmann transport, 4 runs (9 atoms, 12 bands): from 7 s (66 irreducible k-points) to 14 s (905 irreducible k-points) on 4 vCPUs (AMD EPYC), summing to 38 s.", "Together these used 87 vCPU-minutes."]}}